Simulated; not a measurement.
{"film": "amorphous InGaZnO₄ of low density (5.53 g/cm³)", "defect": "one added H", "method": "Plane-wave PAW DFT in VASP 6.6.1, with the potentials In_d, Ga_d_GW, Zn, O and H, at 450 eV, in a periodic amorphous cell of about 72 metal atoms, made self-consistent at the one k-point (¼, ¼, ¼). Each run begins with a rough one in PBEsol, which in a charged cell gives a BRMIX warning, as it starts from neutral atoms. Every run is a single point at a structure that r²SCAN relaxed in our DFT code, in a cell that a learned potential had quenched. A defect's structure is a minimum from a search about one site. It needn't be the lowest there, nor its charge the stable one. The cell has one defect for about 100 O, and a uniform background cancels any charge. Its O are matched to the perfect film's by the least movement, which also names any vacant site, and a distance from the defect is from the nearest of that site and its H. r²SCAN and LAK are meta-GGAs, and HSE06 is a screened hybrid. A shift is a core electron's binding energy, as XPS sees it, less its element's mean in the perfect cell. An initial-state shift has no hole, and is that of the depth of r²SCAN's 1s level, for the metals too. A shift with the hole comes from the cost in total energy of taking an electron from one atom's O 1s, In 3d, Ga 2p or Zn 2p shell and out of the cell, while the valence electrons relax, without spin, and the atoms and the other core electrons are held. That cost less the 1s level's depth is set against its mean over eight O, or two atoms of that metal, drawn at random from the perfect cell, and the difference is added to the initial-state shift. A defect's cell is aligned with the perfect one on the levels of the half of the atoms that lie furthest from the defect. The atoms described are any hydroxyl's O, the nearest metal to any H on metal and, where electrons are trapped, the nearby metal or pair of metals whose spheres gain most s electrons in r²SCAN. Beside an H, those must also match the metals that hold the electrons in our DFT code. If that leaves no O or no metal, the most changed one is added, which is that within 4 Å whose 1s level the defect moves most, up or down. In, Ga and Zn count as bonded to O within 2.65, 2.35 and 2.5 Å, and to H within 2.45, 2.2 and 2.25, and H to O within 1.3.", "film's_making": "The film is modelled by 8 cubic, periodic and stoichiometric cells of 168 atoms, with no surface and no hydrogen of their own. A learned potential cooled each from a melt, at 10 K/ps from 1,900 to 700 K, in a swollen box that it then released, which left it less dense, with wider voids. r²SCAN relaxed the cells to zero pressure, though a cube keeps a shear stress of about 1 GPa, and aged them: it put a vacancy (neutral, and +2) or a proton at each O, or a hydride beside each metal atom, relaxed, undid that and relaxed again, and kept any form that was over 0.04 eV lower with no O–O or metal–metal bond. A wider search can still find lower ones. A sputtered or ALD film isn't made so, and its structure may differ.", "known_errors": "An initial-state shift can have the wrong sign beside a defect: in our first 450 or so defects, r²SCAN's hole added 0.4 to 1.0 eV at a hydroxyl, and took 0.3 to 1.0 eV from a metal with trapped electrons, 0.2 ± 0.1 from a hydride's metal and 0.1 ± 0.2 from an O beside a vacancy. Beside a charged defect that was alone, with no free carriers, the shifts would be roughly 0.2 eV higher for each positive charge and lower for each negative one, which can be 100% of them, and that isn't added. The few drawn atoms leave the zero of the shifts with a hole unsure by about 0.04 eV, or 8% of a shift of 0.5 eV. In five defects' cells, a cutoff of 600 eV or four k-points moved r²SCAN's shifts by at most 0.01 eV, or 2% of their mean size. Between gases, such shifts were within about 5% of those of PySCF with all electrons, though each metal had only two or three gases. No larger cell was tried, and no second code has repeated a film.", "lab_check": "Against hydroxyls' measured O 1s shifts in eight crystalline hydroxides and oxyhydroxides, r²SCAN's were 14% (0.16 eV) off on average, mostly too small, which passes our bar of 25%. LAK's and HSE06's were 12% off. In amorphous InGaZnO₄, ZnGa₂O₄ and ZnAl₂O₄, seven separations of O 1s from a metal's line, less the same in that metal's own oxide, were 92% (0.23 eV) off in r²SCAN, which misses that bar, though the sources themselves scatter by 0.1 to 0.3 eV. The shifts of metal–metal bonds in GaSe and InSe had the right sign and were 33% too small, but are too few for a test. No shift at a vacancy or a hydride was checked.", "series": "XPS shifts: added H atoms in amorphous InGaZnO₄ of low density (5.53 g/cm³)", "cell": {"name": "cell 7, site 152", "atoms_with_no_defect": "In24 Ga24 Zn24 O96", "side_Å": 13.14, "film's_density_g/cm³": 5.53}, "charge": "+1", "hydrogen_is": "a hydroxyl", "atoms_within_4_Å_of_the_defect_or_described_below,_by_their_numbers_in_this_cell,_xyz_in_Å": "H 168: 0.00 0.00 0.00; O 145: 0.87 -0.38 -0.23; O 158: -1.68 1.20 1.16; In 2: 2.19 1.22 -0.70; In 10: 1.65 -1.67 1.28; O 144: 0.18 -0.78 2.60; Zn 66: -1.67 -0.50 2.22; Zn 56: -0.59 2.70 1.06; O 107: 0.25 -1.02 -2.81; O 129: 1.10 2.85 0.07; In 12: 0.29 -2.65 -1.60; O 152: -1.76 -2.72 -1.03; O 142: 0.60 -3.33 0.46; O 111: 2.61 1.24 1.86; O 104: -2.47 -2.07 1.45; Zn 48: 1.11 1.01 3.22; O 151: 1.86 1.67 -2.77; O 113: -1.76 1.09 -3.15; Zn 55: -3.49 -1.59 -0.33; Zn 50: -1.37 -3.56 0.73; Ga 42: -1.29 -0.53 -3.70; O 120: 3.35 -0.45 -2.08", "atoms": [{"line": "O 1s of atom 145", "is": "a hydroxyl's O", "neighbours_(and_how_many_O_each_metal_has)": "In at 2.13 Å (6 O), In at 2.13 Å (5 O); H at 0.972 Å", "from_the_defect_Å": 0.97, "in_the_perfect_film": "In at 2.06 Å (5 O), In at 2.07 Å (5 O), In at 2.23 Å (6 O)", "moved_from_there_Å": 0.67, "initial-state_shift_in_r²SCAN_eV": 1.23, "of_which_the_change_from_the_perfect_film_eV": 1.34, "shift_with_the_hole_eV": {"r²SCAN": 1.95, "LAK": 2.09, "HSE06": 1.99}}, {"line": "In 3d of atom 10", "is": "the most changed metal within 4 Å", "neighbours": "O at 2.05, 2.07, 2.13, 2.13 and 2.17 Å; nearest metal Ga at 2.94 Å", "from_the_defect_Å": 2.67, "in_the_perfect_film": "O at 2.07, 2.08, 2.08, 2.16 and 2.18 Å; nearest metal Ga at 2.94 Å", "moved_from_there_Å": 0.13, "initial-state_shift_in_r²SCAN_eV": 0.18, "of_which_the_change_from_the_perfect_film_eV": 0.27, "shift_with_the_hole_eV": {"r²SCAN": 0.26, "LAK": 0.25, "HSE06": 0.29}}], "other_atoms_within_4_Å": {"columns": "the atom (and its neighbours), its distance from the defect in Å, its initial-state shift in r²SCAN, and the change in that from the perfect film, in eV", "rows": ["O 158 (GaZn2) 2.37 -0.30 0.06", "In 2 (6 O, was 5 O) 2.60 0.06 0.12", "O 144 (InGaZn2) 2.72 0.50 -0.01", "Zn 66 (4 O) 2.82 -0.08 0.05", "Zn 56 (4 O) 2.96 0.06 -0.01", "O 107 (In2Ga, was In2GaZn) 3.00 -0.06 -0.24", "O 129 (In3Zn) 3.05 -0.06 -0.15", "In 12 (5 O, was 6 O) 3.11 0.16 0.25", "O 152 (InGaZn2) 3.40 -0.10 -0.01", "O 142 (In2Zn2) 3.41 0.47 0.24", "O 111 (In2Zn2) 3.44 0.07 -0.20", "O 104 (InZn3) 3.54 0.08 0.05", "Zn 48 (4 O) 3.55 0.06 -0.08", "O 151 (In2Ga) 3.73 -0.36 -0.25", "O 113 (Ga2) 3.76 -0.85 -0.12", "Zn 55 (5 O) 3.85 -0.24 0.00", "Zn 50 (4 O) 3.88 0.18 0.00", "Ga 42 (4 O) 3.95 -0.43 -0.21", "O 120 (In3Ga, was In2Ga2) 3.97 0.33 -0.15"]}, "initial-state_shifts_in_r²SCAN_of_the_cell's_95_O_other_than_a_hydroxyl's": {"mean_change_from_the_perfect_film_of_the_11_within_4_Å_eV": -0.07, "greatest_eV": {"here": 0.74, "at_the_same_sites_in_the_perfect_film": 0.65}, "number_over_+0.8_eV": {"here": 0, "at_the_same_sites_in_the_perfect_film": 0}}, "rough_addition_to_the_shifts_beside_the_defect_if_it_were_alone,_with_no_background_or_free_carriers,_as_a_point_charge_in_the_film's_calculated_static_permittivity_eV": 0.23, "mean_seconds_for_one_hole_on_16_vCPUs,_with_the_last_two_starting_from_r²SCAN's_orbitals": {"the start in PBEsol": 275, "r²SCAN": 465, "LAK": 515, "HSE06": 2930}, "run_times": ["r²SCAN ground state, with core levels and field gradients, in VASP, 2 runs (168 to 169 atoms): 681 to 983 s each on 16 vCPUs (AMD EPYC, Intel Xeon).", "single points with a core hole in r²SCAN, then LAK, then HSE06, in VASP, 2 runs (169 atoms): 3,225 to 5,149 s each on 16 vCPUs (AMD EPYC, Intel Xeon).", "LAK ground state, with core levels and field gradients, in VASP (169 atoms): 669 s on 16 vCPUs (Intel Xeon).", "HSE06 ground state, with core levels and field gradients, in VASP (169 atoms): 3,726 s on 16 vCPUs (AMD EPYC)."]}